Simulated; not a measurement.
{"material": "amorphous Al₀.₉Ti₀.₁O₁.₅₅ on GaN", "family": "amorphous insulators on GaN and silicon carbide", "design": {"channel": "GaN", "host": "Al", "guest": "Ti", "share": 0.1, "nitrogen": 0}, "what": "one periodic stack of amorphous Al₀.₉Ti₀.₁O₁.₅₅ and GaN(0001), with two interfaces", "formula": "Al44Ga120Ti5H18N120O85", "method": "Quenched from the melt with the learned potential PET-MAD, and partly relaxed in r²SCAN with the channel's inner planes held. The barriers use this stack's line-up, HSE06 edges for the channel, and dielectric-dependent PBE0 edges for the vibrating glass. The channel is two mirrored halves, whose backs are capped with hydrogen and face each other across a gap.", "check_against_measurements": {"summary": "Barriers for holes were compared with 18 photoemission values from three groups, mostly of simple oxides on GaN. A change of insulator within one group's values was 0.63 eV off, against 1.03 eV for predicting no change, but among the metal oxides alone it was hardly better than predicting no change. Barriers for electrons failed the same check (1.6 eV off, no better than no change), and oxynitrides, the interface's own dipole and the other properties are unchecked.", "properties": {"barrier for holes": {"bar": "missed, with an error in a change of 0.63 eV, where 0.5 was allowed and predicting no change gives 1.03", "least_change_taken_as_resolved": "0.65 eV"}}, "failed": {"barrier for electrons": "an error in a change of 1.63 eV, against a bar of 0.50 and 1.60 for predicting no change"}}, "known_limit": "Against 12 measured cases on GaN and SiC, ten of this method's conduction edges were within about 0.8 eV, as often high as low. MgO's was about 3 eV too low, and that of an oxide of Al and Ti 1.5 eV too high. So a change in the barrier for electrons between insulators was no better than predicting none.", "caveats": ["By our own rule, a cell is partly crystallised if its cations' strongest Bragg peak is over half a perfect crystal's. Glassy ones have 0.15 to 0.4 of it, and some lie between.", "The hybrid's gaps of these glasses can miss those of real films by about 2 eV either way. Silica's is 9.9 eV against a measured 8.9 (Afanas'ev and Stesmans, 2000), and MgO's barriers on GaN are 2.3 eV for holes and 0.1 for electrons, against a measured 1.2 and 2.8 (Supardan and colleagues, 2019)."], "why_null": "On GaN, this method put the conduction edge about 3 eV too low for MgO, and 1.5 eV too high for an oxide of Al and Ti, so it gives no barrier for electrons for insulators like those.", "against_photoemission": "This very pair wasn't compared. In the check's Al₂O₃ on GaN, the insulator's conduction edge over the channel's valence edge is 0.13 eV above the median of 3 series of measurements (whose values span 0.8 eV), and the barrier for holes is within 0.1 eV of the median of 2 series of measurements (whose values span 0.8 eV). This design may miss by another amount.", "quench_ps": 14.1, "partly_crystallised": false, "strongest_bragg_peak_of_the_cations": 0.23, "barriers_ev": {"electrons": null, "holes": 1.67}, "r2scan_gap_at_one_k_point_ev": 2.382, "largest_force_left_ev_angstrom": 0.041, "structure_from_learned_potential": {"lattice_angstrom": [[9.567, 5.524, 0.0], [-9.567, 5.524, 0.0], [0.0, 0.0, 45.493]], "sites_fractional": [["Ga", 0.0041, 0.507, 0.6167], ["Ga", 0.1699, 0.8362, 0.6178], ["Ga", 0.0046, 0.004, 0.6167], ["Ga", 0.1746, 0.3445, 0.6195], ["Ga", 0.3367, 0.6713, 0.6162], ["Ga", 0.3378, 0.1691, 0.6156], ["Ga", 0.5048, 0.4996, 0.6159], ["Ga", 0.6654, 0.8317, 0.6151], ["Ga", 0.5097, 0.006, 0.6175], ["Ga", 0.67, 0.3292, 0.6152], ["Ga", 0.837, 0.6734, 0.6131], ["Ga", 0.8445, 0.1712, 0.6164], ["N", 0.1699, 0.6711, 0.6024], ["N", 0.3407, 0.002, 0.6032], ["N", 0.1704, 0.1747, 0.6034], ["N", 0.3411, 0.5058, 0.6029], ["N", 0.5025, 0.8373, 0.6021], ["N", 0.5048, 0.3338, 0.602], ["N", 0.6675, 0.6674, 0.6011], ["N", 0.8356, 0.9992, 0.6032], ["N", 0.6758, 0.1671, 0.6018], ["N", 0.8345, 0.5012, 0.6028], ["N", 0.0051, 0.8394, 0.6016], ["N", 0.0077, 0.3413, 0.6032], ["Ga", 0.1671, 0.6676, 0.5597], ["Ga", 0.3344, 0.9997, 0.5601], ["Ga", 0.1671, 0.1684, 0.5602], ["Ga", 0.3339, 0.5004, 0.56], ["Ga", 0.4998, 0.834, 0.5595], ["Ga", 0.5004, 0.3333, 0.5593], ["Ga", 0.6661, 0.6665, 0.5588], ["Ga", 0.8338, 0.9999, 0.5598], ["Ga", 0.6675, 0.1659, 0.5594], ["Ga", 0.8337, 0.4995, 0.5595], ["Ga", 0.0016, 0.835, 0.5592], ["Ga", 0.0017, 0.3347, 0.5601], ["N", 0.0, 0.5, 0.5456], ["N", 0.1667, 0.8333, 0.5456], ["N", 0.0, 0.0, 0.5456], ["N", 0.1667, 0.3333, 0.5456], ["N", 0.3333, 0.6667, 0.5456], ["N", 0.3333, 0.1667, 0.5456], ["N", 0.5, 0.5, 0.5456], ["N", 0.6667, 0.8333, 0.5456], ["N", 0.5, 0.0, 0.5456], ["N", 0.6667, 0.3333, 0.5456], ["N", 0.8333, 0.6667, 0.5456], ["N", 0.8333, 0.1667, 0.5456], ["Ga", 0.0, 0.5, 0.5026], ["Ga", 0.1667, 0.8333, 0.5026], ["Ga", 0.0, 0.0, 0.5026], ["Ga", 0.1667, 0.3333, 0.5026], ["Ga", 0.3333, 0.6667, 0.5026], ["Ga", 0.3333, 0.1667, 0.5026], ["Ga", 0.5, 0.5, 0.5026], ["Ga", 0.6667, 0.8333, 0.5026], ["Ga", 0.5, 0.0, 0.5026], ["Ga", 0.6667, 0.3333, 0.5026], ["Ga", 0.8333, 0.6667, 0.5026], ["Ga", 0.8333, 0.1667, 0.5026], ["N", 0.1667, 0.6667, 0.4885], ["N", 0.3333, 1.0, 0.4885], ["N", 0.1667, 0.1667, 0.4885], ["N", 0.3333, 0.5, 0.4885], ["N", 0.5, 0.8333, 0.4885], ["N", 0.5, 0.3333, 0.4885], ["N", 0.6667, 0.6667, 0.4885], ["N", 0.8333, 1.0, 0.4885], ["N", 0.6667, 0.1667, 0.4885], ["N", 0.8333, 0.5, 0.4885], ["N", 0.0, 0.8333, 0.4885], ["N", 1.0, 0.3333, 0.4885], ["Ga", 0.1667, 0.6667, 0.4455], ["Ga", 0.3333, 1.0, 0.4455], ["Ga", 0.1667, 0.1667, 0.4455], ["Ga", 0.3333, 0.5, 0.4455], ["Ga", 0.5, 0.8333, 0.4455], ["Ga", 0.5, 0.3333, 0.4455], ["Ga", 0.6667, 0.6667, 0.4455], ["Ga", 0.8333, 1.0, 0.4455], ["Ga", 0.6667, 0.1667, 0.4455], ["Ga", 0.8333, 0.5, 0.4455], ["Ga", 0.0, 0.8333, 0.4455], ["Ga", 1.0, 0.3333, 0.4455], ["N", 0.0, 0.5, 0.4314], ["N", 0.1667, 0.8333, 0.4314], ["N", 0.0, 0.0, 0.4314], ["N", 0.1667, 0.3333, 0.4314], ["N", 0.3333, 0.6667, 0.4314], ["N", 0.3333, 0.1667, 0.4314], ["N", 0.5, 0.5, 0.4314], ["N", 0.6667, 0.8333, 0.4314], ["N", 0.5, 0.0, 0.4314], ["N", 0.6667, 0.3333, 0.4314], ["N", 0.8333, 0.6667, 0.4314], ["N", 0.8333, 0.1667, 0.4314], ["Ga", 0.0, 0.5, 0.3884], ["Ga", 0.1667, 0.8333, 0.3884], ["Ga", 0.0, 0.0, 0.3884], ["Ga", 0.1667, 0.3333, 0.3884], ["Ga", 0.3333, 0.6667, 0.3884], ["Ga", 0.3333, 0.1667, 0.3884], ["Ga", 0.5, 0.5, 0.3884], ["Ga", 0.6667, 0.8333, 0.3884], ["Ga", 0.5, 0.0, 0.3884], ["Ga", 0.6667, 0.3333, 0.3884], ["Ga", 0.8333, 0.6667, 0.3884], ["Ga", 0.8333, 0.1667, 0.3884], ["N", 0.1667, 0.6667, 0.3743], ["N", 0.3333, 1.0, 0.3743], ["N", 0.1667, 0.1667, 0.3743], ["N", 0.3333, 0.5, 0.3743], ["N", 0.5, 0.8333, 0.3743], ["N", 0.5, 0.3333, 0.3743], ["N", 0.6667, 0.6667, 0.3743], ["N", 0.8333, 1.0, 0.3743], ["N", 0.6667, 0.1667, 0.3743], ["N", 0.8333, 0.5, 0.3743], ["N", 0.0, 0.8333, 0.3743], ["N", 1.0, 0.3333, 0.3743], ["H", 0.3333, 1.0, 0.3519], ["H", 0.1667, 0.1667, 0.3519], ["H", 0.3333, 0.5, 0.3519], ["H", 0.5, 0.8333, 0.3519], ["H", 0.6667, 0.6667, 0.3519], ["H", 0.6667, 0.1667, 0.3519], ["H", 0.8333, 0.5, 0.3519], ["H", 0.0, 0.8333, 0.3519], ["H", 1.0, 0.3333, 0.3519], ["Ga", 0.0013, 0.5007, 0.0006], ["Ga", 0.1609, 0.8266, 0.9983], ["Ga", 0.9995, 0.9989, 0.0009], ["Ga", 0.1671, 0.3313, 0.0018], ["Ga", 0.3307, 0.6688, 0.0006], ["Ga", 0.3335, 0.1669, 0.0016], ["Ga", 0.4976, 0.5027, 0.9983], ["Ga", 0.6679, 0.829, 0.9998], ["Ga", 0.502, 0.999, 0.9979], ["Ga", 0.6646, 0.3311, 0.9978], ["Ga", 0.8277, 0.6599, 0.0021], ["Ga", 0.8325, 0.1647, 0.0025], ["N", 0.1639, 0.6664, 0.015], ["N", 0.3319, 0.994, 0.0123], ["N", 0.1633, 0.1641, 0.0152], ["N", 0.3309, 0.5014, 0.0141], ["N", 0.5028, 0.8338, 0.013], ["N", 0.5013, 0.3377, 0.0134], ["N", 0.6624, 0.6641, 0.0151], ["N", 0.8319, 0.9968, 0.0146], ["N", 0.6644, 0.1634, 0.0139], ["N", 0.8323, 0.4944, 0.014], ["N", 0.9969, 0.8303, 0.0138], ["N", 0.9996, 0.3327, 0.0147], ["Ga", 0.1662, 0.6669, 0.0573], ["Ga", 0.3333, 0.9984, 0.0562], ["Ga", 0.1661, 0.1663, 0.0577], ["Ga", 0.3339, 0.5006, 0.057], ["Ga", 0.5009, 0.8341, 0.0565], ["Ga", 0.5012, 0.3351, 0.0564], ["Ga", 0.6654, 0.6662, 0.0574], ["Ga", 0.833, 0.9991, 0.0574], ["Ga", 0.6656, 0.1662, 0.0568], ["Ga", 0.8329, 0.4983, 0.0569], ["Ga", 0.0001, 0.833, 0.057], ["Ga", 0.0003, 0.3338, 0.0575], ["N", 0.0, 0.5, 0.0712], ["N", 0.1667, 0.8333, 0.0712], ["N", 0.0, 0.0, 0.0712], ["N", 0.1667, 0.3333, 0.0712], ["N", 0.3333, 0.6667, 0.0712], ["N", 0.3333, 0.1667, 0.0712], ["N", 0.5, 0.5, 0.0712], ["N", 0.6667, 0.8333, 0.0712], ["N", 0.5, 0.0, 0.0712], ["N", 0.6667, 0.3333, 0.0712], ["N", 0.8333, 0.6667, 0.0712], ["N", 0.8333, 0.1667, 0.0712], ["Ga", 0.0, 0.5, 0.1142], ["Ga", 0.1667, 0.8333, 0.1142], ["Ga", 0.0, 0.0, 0.1142], ["Ga", 0.1667, 0.3333, 0.1142], ["Ga", 0.3333, 0.6667, 0.1142], ["Ga", 0.3333, 0.1667, 0.1142], ["Ga", 0.5, 0.5, 0.1142], ["Ga", 0.6667, 0.8333, 0.1142], ["Ga", 0.5, 0.0, 0.1142], ["Ga", 0.6667, 0.3333, 0.1142], ["Ga", 0.8333, 0.6667, 0.1142], ["Ga", 0.8333, 0.1667, 0.1142], ["N", 0.1667, 0.6667, 0.1282], ["N", 0.3333, 1.0, 0.1282], ["N", 0.1667, 0.1667, 0.1282], ["N", 0.3333, 0.5, 0.1282], ["N", 0.5, 0.8333, 0.1282], ["N", 0.5, 0.3333, 0.1282], ["N", 0.6667, 0.6667, 0.1282], ["N", 0.8333, 1.0, 0.1282], ["N", 0.6667, 0.1667, 0.1282], ["N", 0.8333, 0.5, 0.1282], ["N", 0.0, 0.8333, 0.1282], ["N", 1.0, 0.3333, 0.1282], ["Ga", 0.1667, 0.6667, 0.1713], ["Ga", 0.3333, 1.0, 0.1713], ["Ga", 0.1667, 0.1667, 0.1713], ["Ga", 0.3333, 0.5, 0.1713], ["Ga", 0.5, 0.8333, 0.1713], ["Ga", 0.5, 0.3333, 0.1713], ["Ga", 0.6667, 0.6667, 0.1713], ["Ga", 0.8333, 1.0, 0.1713], ["Ga", 0.6667, 0.1667, 0.1713], ["Ga", 0.8333, 0.5, 0.1713], ["Ga", 0.0, 0.8333, 0.1713], ["Ga", 1.0, 0.3333, 0.1713], ["N", 0.0, 0.5, 0.1853], ["N", 0.1667, 0.8333, 0.1853], ["N", 0.0, 0.0, 0.1853], ["N", 0.1667, 0.3333, 0.1853], ["N", 0.3333, 0.6667, 0.1853], ["N", 0.3333, 0.1667, 0.1853], ["N", 0.5, 0.5, 0.1853], ["N", 0.6667, 0.8333, 0.1853], ["N", 0.5, 0.0, 0.1853], ["N", 0.6667, 0.3333, 0.1853], ["N", 0.8333, 0.6667, 0.1853], ["N", 0.8333, 0.1667, 0.1853], ["Ga", 0.0, 0.5, 0.2284], ["Ga", 0.1667, 0.8333, 0.2284], ["Ga", 0.0, 0.0, 0.2284], ["Ga", 0.1667, 0.3333, 0.2284], ["Ga", 0.3333, 0.6667, 0.2284], ["Ga", 0.3333, 0.1667, 0.2284], ["Ga", 0.5, 0.5, 0.2284], ["Ga", 0.6667, 0.8333, 0.2284], ["Ga", 0.5, 0.0, 0.2284], ["Ga", 0.6667, 0.3333, 0.2284], ["Ga", 0.8333, 0.6667, 0.2284], ["Ga", 0.8333, 0.1667, 0.2284], ["N", 0.1667, 0.6667, 0.2424], ["N", 0.3333, 1.0, 0.2424], ["N", 0.1667, 0.1667, 0.2424], ["N", 0.3333, 0.5, 0.2424], ["N", 0.5, 0.8333, 0.2424], ["N", 0.5, 0.3333, 0.2424], ["N", 0.6667, 0.6667, 0.2424], ["N", 0.8333, 1.0, 0.2424], ["N", 0.6667, 0.1667, 0.2424], ["N", 0.8333, 0.5, 0.2424], ["N", 0.0, 0.8333, 0.2424], ["N", 1.0, 0.3333, 0.2424], ["H", 0.3333, 1.0, 0.2648], ["H", 0.1667, 0.1667, 0.2648], ["H", 0.3333, 0.5, 0.2648], ["H", 0.5, 0.8333, 0.2648], ["H", 0.6667, 0.6667, 0.2648], ["H", 0.6667, 0.1667, 0.2648], ["H", 0.8333, 0.5, 0.2648], ["H", 0.0, 0.8333, 0.2648], ["H", 1.0, 0.3333, 0.2648], ["O", 0.1196, 0.7987, 0.7561], ["O", 0.9474, 0.2143, 0.7506], ["O", 0.5149, 0.7861, 0.9087], ["O", 0.2865, 0.8123, 0.9149], ["Al", 0.8346, 0.0004, 0.945], ["Al", 0.3178, 0.4511, 0.9389], ["Al", 0.0057, 0.3303, 0.9477], ["O", 0.2658, 0.0509, 0.8109], ["Al", 0.7635, 0.6892, 0.8391], ["Al", 0.1789, 0.0192, 0.6697], ["Al", 0.8029, 0.8099, 0.7329], ["O", 0.7284, 0.4807, 0.6936], ["Al", 0.5032, 0.8302, 0.6715], ["Al", 0.0372, 0.8806, 0.9389], ["Al", 0.9595, 0.694, 0.8872], ["O", 0.3165, 0.7135, 0.9621], ["O", 0.4164, 0.5279, 0.871], ["Al", 0.767, 0.1793, 0.8336], ["O", 0.6494, 0.3989, 0.748], ["O", 0.3196, 0.5469, 0.705], ["Al", 0.9307, 0.3478, 0.7272], ["O", 0.6245, 0.7838, 0.6553], ["O", 0.8218, 0.6815, 0.7562], ["Al", 0.8053, 0.1506, 0.7757], ["Al", 0.6073, 0.2181, 0.7368], ["Al", 0.6151, 0.8676, 0.8748], ["Ti", 0.6101, 0.4879, 0.7791], ["O", 0.8965, 0.2971, 0.8604], ["O", 0.653, 0.2952, 0.9593], ["O", 0.5989, 0.5456, 0.8256], ["Al", 0.3416, 0.1614, 0.7233], ["O", 0.4418, 0.756, 0.8567], ["O", 0.2532, 0.5463, 0.9186], ["Al", 0.3476, 0.6345, 0.8857], ["O", 0.7671, 0.6092, 0.964], ["O", 0.752, 0.0352, 0.6985], ["Al", 0.0176, 0.4422, 0.8836], ["O", 0.1743, 0.5515, 0.864], ["O", 0.2873, 0.787, 0.816], ["O", 0.8411, 0.6181, 0.8597], ["Al", 0.3375, 0.6894, 0.7243], ["Al", 0.6686, 0.6603, 0.6713], ["O", 0.5607, 0.757, 0.8043], ["O", 0.3312, 0.5468, 0.8146], ["Al", 0.6096, 0.3752, 0.8305], ["Al", 0.7117, 0.1598, 0.6764], ["O", 0.4301, 0.1302, 0.912], ["Al", 0.267, 0.9384, 0.8946], ["O", 0.237, 0.1848, 0.7539], ["O", 0.5223, 0.9985, 0.9549], ["O", 0.6333, 0.2258, 0.8388], ["O", 0.504, 0.1874, 0.7037], ["O", 0.8707, 0.1643, 0.962], ["Al", 0.4348, 0.834, 0.936], ["O", 0.9089, 0.4683, 0.751], ["O", 0.5156, 0.3244, 0.8658], ["O", 0.057, 0.43, 0.7026], ["O", 0.3756, 0.3179, 0.7024], ["O", 0.6508, 0.2795, 0.6552], ["Al", 0.9666, 0.8085, 0.7817], ["Al", 0.929, 0.0821, 0.6836], ["Al", 0.1787, 0.7262, 0.7831], ["O", 0.319, 0.6911, 0.7627], ["Al", 0.476, 0.4286, 0.888], ["O", 0.0937, 0.2071, 0.7036], ["O", 0.3361, 0.1683, 0.656], ["O", 0.1507, 0.8604, 0.6564], ["O", 0.479, 0.5411, 0.9588], ["O", 0.8962, 0.7639, 0.9163], ["O", 0.7163, 0.8817, 0.7552], ["O", 0.8256, 0.6812, 0.6537], ["O", 0.4867, 0.3192, 0.7982], ["Al", 0.8997, 0.4588, 0.791], ["O", 0.6661, 0.1843, 0.9012], ["O", 0.6773, 0.765, 0.8576], ["Al", 0.7317, 0.875, 0.7957], ["O", 0.6212, 0.5389, 0.9094], ["O", 0.4965, 0.8358, 0.7114], ["O", 0.8326, 0.7994, 0.8076], ["O", 0.0182, 0.585, 0.9045], ["O", 0.9862, 0.9657, 0.767], ["Al", 0.247, 0.3709, 0.6935], ["Ti", 0.5388, 0.3342, 0.6787], ["Al", 0.533, 0.1699, 0.8733], ["O", 0.6977, 0.836, 0.9586], ["Al", 0.8969, 0.596, 0.6743], ["O", 0.654, 0.0913, 0.7532], ["O", 0.1194, 0.8317, 0.8702], ["O", 0.3122, 0.1671, 0.9635], ["Al", 0.1328, 0.8081, 0.7171], ["O", 0.0245, 0.0301, 0.6579], ["O", 0.2154, 0.7164, 0.7054], ["Al", 0.578, 0.1621, 0.935], ["O", 0.0802, 0.5545, 0.8004], ["O", 0.2054, 0.9955, 0.7079], ["O", 0.7625, 0.4829, 0.8041], ["O", 0.1992, 0.4063, 0.6579], ["O", 0.336, 0.7015, 0.6566], ["O", 0.5002, 0.5494, 0.7651], ["Al", 0.8121, 0.5437, 0.7309], ["O", 0.1685, 0.0021, 0.9152], ["Al", 0.4222, 0.6348, 0.7828], ["Al", 0.4995, 0.6408, 0.8384], ["Ti", 0.6968, 0.665, 0.9367], ["O", 0.9296, 0.9649, 0.7142], ["O", 0.8642, 0.1766, 0.6569], ["O", 0.8041, 0.0154, 0.9087], ["Ti", 0.0479, 0.1114, 0.7418], ["O", 0.9788, 0.9798, 0.9592], ["O", 0.9574, 0.6825, 0.708], ["O", 0.0315, 0.4947, 0.9601], ["O", 0.4324, 0.1337, 0.7539], ["O", 0.1655, 0.3419, 0.9603], ["Al", 0.1739, 0.5624, 0.6786], ["O", 0.0151, 0.5523, 0.6569], ["O", 0.6866, 0.702, 0.7074], ["Ti", 0.2223, 0.9003, 0.8328], ["O", 0.836, 0.2847, 0.7996], ["O", 0.9696, 0.3079, 0.9107], ["O", 0.3754, 0.0088, 0.863], ["Al", 0.8129, 0.1632, 0.8908], ["O", 0.7605, 0.2651, 0.711], ["O", 0.3372, 0.3323, 0.9141], ["O", 0.7005, 0.0412, 0.8611], ["O", 0.104, 0.7838, 0.9582], ["O", 0.7812, 0.0459, 0.806], ["O", 0.0651, 0.7835, 0.8086], ["Al", 0.1507, 0.6522, 0.937], ["Al", 0.2206, 0.6046, 0.8278], ["Al", 0.651, 0.9579, 0.7298], ["O", 0.5408, 0.492, 0.6564], ["Al", 0.3044, 0.1679, 0.9271], ["Al", 0.3467, 0.1674, 0.7825], ["O", 0.5582, 0.0021, 0.6578]]}, "structure_after_r2scan": {"lattice_angstrom": [[9.567, 5.524, 0.0], [-9.567, 5.524, 0.0], [0.0, 0.0, 45.493]], "sites_fractional": [["Ga", 0.0021, 0.5059, 0.6169], ["Ga", 0.1683, 0.8355, 0.6177], ["Ga", 0.0022, 0.0028, 0.6168], ["Ga", 0.1724, 0.343, 0.6195], ["Ga", 0.3343, 0.6697, 0.6165], ["Ga", 0.3354, 0.1677, 0.616], ["Ga", 0.5028, 0.4985, 0.6162], ["Ga", 0.6634, 0.83, 0.6154], ["Ga", 0.5075, 0.0042, 0.6176], ["Ga", 0.6673, 0.3274, 0.6157], ["Ga", 0.8352, 0.672, 0.6136], ["Ga", 0.8422, 0.17, 0.6166], ["N", 0.1682, 0.67, 0.6024], ["N", 0.3394, 0.0014, 0.6032], ["N", 0.1684, 0.1733, 0.6034], ["N", 0.3393, 0.5046, 0.6031], ["N", 0.5007, 0.8357, 0.6023], ["N", 0.5028, 0.3327, 0.6022], ["N", 0.6659, 0.6662, 0.6014], ["N", 0.8334, 0.998, 0.6033], ["N", 0.6737, 0.1658, 0.602], ["N", 0.8323, 0.4997, 0.603], ["N", 0.0028, 0.838, 0.6017], ["N", 0.0057, 0.3401, 0.6033], ["Ga", 0.167, 0.6676, 0.5598], ["Ga", 0.3344, 0.9998, 0.5602], ["Ga", 0.1669, 0.1684, 0.5603], ["Ga", 0.3338, 0.5004, 0.5601], ["Ga", 0.4996, 0.8338, 0.5597], ["Ga", 0.5002, 0.3332, 0.5595], ["Ga", 0.666, 0.6664, 0.559], ["Ga", 0.8335, 0.9997, 0.5599], ["Ga", 0.6673, 0.1658, 0.5595], ["Ga", 0.8334, 0.4994, 0.5597], ["Ga", 0.0012, 0.8348, 0.5594], ["Ga", 0.0015, 0.3346, 0.5602], ["N", 0.0, 0.5, 0.5456], ["N", 0.1667, 0.8333, 0.5456], ["N", 0.0, 0.0, 0.5456], ["N", 0.1667, 0.3333, 0.5456], ["N", 0.3333, 0.6667, 0.5456], ["N", 0.3333, 0.1667, 0.5456], ["N", 0.5, 0.5, 0.5456], ["N", 0.6667, 0.8333, 0.5456], ["N", 0.5, 0.0, 0.5456], ["N", 0.6667, 0.3333, 0.5456], ["N", 0.8333, 0.6667, 0.5456], ["N", 0.8333, 0.1667, 0.5456], ["Ga", 0.0, 0.5, 0.5026], ["Ga", 0.1667, 0.8333, 0.5026], ["Ga", 0.0, 0.0, 0.5026], ["Ga", 0.1667, 0.3333, 0.5026], ["Ga", 0.3333, 0.6667, 0.5026], ["Ga", 0.3333, 0.1667, 0.5026], ["Ga", 0.5, 0.5, 0.5026], ["Ga", 0.6667, 0.8333, 0.5026], ["Ga", 0.5, 0.0, 0.5026], ["Ga", 0.6667, 0.3333, 0.5026], ["Ga", 0.8333, 0.6667, 0.5026], ["Ga", 0.8333, 0.1667, 0.5026], ["N", 0.1667, 0.6667, 0.4885], ["N", 0.3333, 1.0, 0.4885], ["N", 0.1667, 0.1667, 0.4885], ["N", 0.3333, 0.5, 0.4885], ["N", 0.5, 0.8333, 0.4885], ["N", 0.5, 0.3333, 0.4885], ["N", 0.6667, 0.6667, 0.4885], ["N", 0.8333, 1.0, 0.4885], ["N", 0.6667, 0.1667, 0.4885], ["N", 0.8333, 0.5, 0.4885], ["N", 0.0, 0.8333, 0.4885], ["N", 1.0, 0.3333, 0.4885], ["Ga", 0.1667, 0.6667, 0.4455], ["Ga", 0.3333, 1.0, 0.4455], ["Ga", 0.1667, 0.1667, 0.4455], ["Ga", 0.3333, 0.5, 0.4455], ["Ga", 0.5, 0.8333, 0.4455], ["Ga", 0.5, 0.3333, 0.4455], ["Ga", 0.6667, 0.6667, 0.4455], ["Ga", 0.8333, 1.0, 0.4455], ["Ga", 0.6667, 0.1667, 0.4455], ["Ga", 0.8333, 0.5, 0.4455], ["Ga", 0.0, 0.8333, 0.4455], ["Ga", 1.0, 0.3333, 0.4455], ["N", 0.0, 0.5, 0.4314], ["N", 0.1667, 0.8333, 0.4314], ["N", 0.0, 0.0, 0.4314], ["N", 0.1667, 0.3333, 0.4314], ["N", 0.3333, 0.6667, 0.4314], ["N", 0.3333, 0.1667, 0.4314], ["N", 0.5, 0.5, 0.4314], ["N", 0.6667, 0.8333, 0.4314], ["N", 0.5, 0.0, 0.4314], ["N", 0.6667, 0.3333, 0.4314], ["N", 0.8333, 0.6667, 0.4314], ["N", 0.8333, 0.1667, 0.4314], ["Ga", 0.0, 0.5, 0.3884], ["Ga", 0.1667, 0.8333, 0.3884], ["Ga", 0.0, 0.0, 0.3884], ["Ga", 0.1667, 0.3333, 0.3884], ["Ga", 0.3333, 0.6667, 0.3884], ["Ga", 0.3333, 0.1667, 0.3884], ["Ga", 0.5, 0.5, 0.3884], ["Ga", 0.6667, 0.8333, 0.3884], ["Ga", 0.5, 0.0, 0.3884], ["Ga", 0.6667, 0.3333, 0.3884], ["Ga", 0.8333, 0.6667, 0.3884], ["Ga", 0.8333, 0.1667, 0.3884], ["N", 0.1667, 0.6667, 0.3743], ["N", 0.3333, 1.0, 0.3743], ["N", 0.1667, 0.1667, 0.3743], ["N", 0.3333, 0.5, 0.3743], ["N", 0.5, 0.8333, 0.3743], ["N", 0.5, 0.3333, 0.3743], ["N", 0.6667, 0.6667, 0.3743], ["N", 0.8333, 1.0, 0.3743], ["N", 0.6667, 0.1667, 0.3743], ["N", 0.8333, 0.5, 0.3743], ["N", 0.0, 0.8333, 0.3743], ["N", 1.0, 0.3333, 0.3743], ["H", 0.3333, 1.0, 0.3519], ["H", 0.1667, 0.1667, 0.3519], ["H", 0.3333, 0.5, 0.3519], ["H", 0.5, 0.8333, 0.3519], ["H", 0.6667, 0.6667, 0.3519], ["H", 0.6667, 0.1667, 0.3519], ["H", 0.8333, 0.5, 0.3519], ["H", 0.0, 0.8333, 0.3519], ["H", 1.0, 0.3333, 0.3519], ["Ga", 0.0006, 0.5007, 0.0007], ["Ga", 0.1604, 0.8268, 0.9981], ["Ga", 0.9995, 0.9993, 0.0008], ["Ga", 0.1668, 0.3317, 0.0019], ["Ga", 0.3298, 0.6693, 0.0006], ["Ga", 0.3327, 0.1666, 0.0015], ["Ga", 0.497, 0.5035, 0.9984], ["Ga", 0.6676, 0.8292, 0.0001], ["Ga", 0.5013, 0.9991, 0.998], ["Ga", 0.6633, 0.3312, 0.9978], ["Ga", 0.8269, 0.6598, 0.0019], ["Ga", 0.8322, 0.1649, 0.0027], ["N", 0.163, 0.6668, 0.015], ["N", 0.3316, 0.994, 0.0125], ["N", 0.1631, 0.1646, 0.0152], ["N", 0.3305, 0.502, 0.0142], ["N", 0.5024, 0.8341, 0.0131], ["N", 0.5, 0.3377, 0.0134], ["N", 0.6622, 0.6643, 0.0151], ["N", 0.8322, 0.9973, 0.0146], ["N", 0.664, 0.1636, 0.0139], ["N", 0.8315, 0.4945, 0.0139], ["N", 0.9964, 0.8305, 0.0137], ["N", 0.9994, 0.333, 0.0148], ["Ga", 0.1661, 0.667, 0.0573], ["Ga", 0.3332, 0.9983, 0.0562], ["Ga", 0.166, 0.1664, 0.0576], ["Ga", 0.3337, 0.5007, 0.057], ["Ga", 0.5008, 0.8341, 0.0565], ["Ga", 0.501, 0.3351, 0.0564], ["Ga", 0.6654, 0.6662, 0.0574], ["Ga", 0.8331, 0.9991, 0.0574], ["Ga", 0.6655, 0.1662, 0.0567], ["Ga", 0.8328, 0.4984, 0.0568], ["Ga", 0.0, 0.833, 0.0568], ["Ga", 0.0003, 0.3339, 0.0575], ["N", 0.0, 0.5, 0.0712], ["N", 0.1667, 0.8333, 0.0712], ["N", 0.0, 0.0, 0.0712], ["N", 0.1667, 0.3333, 0.0712], ["N", 0.3333, 0.6667, 0.0712], ["N", 0.3333, 0.1667, 0.0712], ["N", 0.5, 0.5, 0.0712], ["N", 0.6667, 0.8333, 0.0712], ["N", 0.5, 0.0, 0.0712], ["N", 0.6667, 0.3333, 0.0712], ["N", 0.8333, 0.6667, 0.0712], ["N", 0.8333, 0.1667, 0.0712], ["Ga", 0.0, 0.5, 0.1142], ["Ga", 0.1667, 0.8333, 0.1142], ["Ga", 0.0, 0.0, 0.1142], ["Ga", 0.1667, 0.3333, 0.1142], ["Ga", 0.3333, 0.6667, 0.1142], ["Ga", 0.3333, 0.1667, 0.1142], ["Ga", 0.5, 0.5, 0.1142], ["Ga", 0.6667, 0.8333, 0.1142], ["Ga", 0.5, 0.0, 0.1142], ["Ga", 0.6667, 0.3333, 0.1142], ["Ga", 0.8333, 0.6667, 0.1142], ["Ga", 0.8333, 0.1667, 0.1142], ["N", 0.1667, 0.6667, 0.1282], ["N", 0.3333, 1.0, 0.1282], ["N", 0.1667, 0.1667, 0.1282], ["N", 0.3333, 0.5, 0.1282], ["N", 0.5, 0.8333, 0.1282], ["N", 0.5, 0.3333, 0.1282], ["N", 0.6667, 0.6667, 0.1282], ["N", 0.8333, 1.0, 0.1282], ["N", 0.6667, 0.1667, 0.1282], ["N", 0.8333, 0.5, 0.1282], ["N", 0.0, 0.8333, 0.1282], ["N", 1.0, 0.3333, 0.1282], ["Ga", 0.1667, 0.6667, 0.1713], ["Ga", 0.3333, 1.0, 0.1713], ["Ga", 0.1667, 0.1667, 0.1713], ["Ga", 0.3333, 0.5, 0.1713], ["Ga", 0.5, 0.8333, 0.1713], ["Ga", 0.5, 0.3333, 0.1713], ["Ga", 0.6667, 0.6667, 0.1713], ["Ga", 0.8333, 1.0, 0.1713], ["Ga", 0.6667, 0.1667, 0.1713], ["Ga", 0.8333, 0.5, 0.1713], ["Ga", 0.0, 0.8333, 0.1713], ["Ga", 1.0, 0.3333, 0.1713], ["N", 0.0, 0.5, 0.1853], ["N", 0.1667, 0.8333, 0.1853], ["N", 0.0, 0.0, 0.1853], ["N", 0.1667, 0.3333, 0.1853], ["N", 0.3333, 0.6667, 0.1853], ["N", 0.3333, 0.1667, 0.1853], ["N", 0.5, 0.5, 0.1853], ["N", 0.6667, 0.8333, 0.1853], ["N", 0.5, 0.0, 0.1853], ["N", 0.6667, 0.3333, 0.1853], ["N", 0.8333, 0.6667, 0.1853], ["N", 0.8333, 0.1667, 0.1853], ["Ga", 0.0, 0.5, 0.2284], ["Ga", 0.1667, 0.8333, 0.2284], ["Ga", 0.0, 0.0, 0.2284], ["Ga", 0.1667, 0.3333, 0.2284], ["Ga", 0.3333, 0.6667, 0.2284], ["Ga", 0.3333, 0.1667, 0.2284], ["Ga", 0.5, 0.5, 0.2284], ["Ga", 0.6667, 0.8333, 0.2284], ["Ga", 0.5, 0.0, 0.2284], ["Ga", 0.6667, 0.3333, 0.2284], ["Ga", 0.8333, 0.6667, 0.2284], ["Ga", 0.8333, 0.1667, 0.2284], ["N", 0.1667, 0.6667, 0.2424], ["N", 0.3333, 1.0, 0.2424], ["N", 0.1667, 0.1667, 0.2424], ["N", 0.3333, 0.5, 0.2424], ["N", 0.5, 0.8333, 0.2424], ["N", 0.5, 0.3333, 0.2424], ["N", 0.6667, 0.6667, 0.2424], ["N", 0.8333, 1.0, 0.2424], ["N", 0.6667, 0.1667, 0.2424], ["N", 0.8333, 0.5, 0.2424], ["N", 0.0, 0.8333, 0.2424], ["N", 1.0, 0.3333, 0.2424], ["H", 0.3333, 1.0, 0.2648], ["H", 0.1667, 0.1667, 0.2648], ["H", 0.3333, 0.5, 0.2648], ["H", 0.5, 0.8333, 0.2648], ["H", 0.6667, 0.6667, 0.2648], ["H", 0.6667, 0.1667, 0.2648], ["H", 0.8333, 0.5, 0.2648], ["H", 0.0, 0.8333, 0.2648], ["H", 1.0, 0.3333, 0.2648], ["O", 0.1133, 0.7947, 0.7563], ["O", 0.9388, 0.2097, 0.7505], ["O", 0.5141, 0.7861, 0.9094], ["O", 0.2842, 0.8113, 0.9148], ["Al", 0.8336, 0.0009, 0.9451], ["Al", 0.317, 0.4515, 0.939], ["Al", 0.0053, 0.3306, 0.9477], ["O", 0.2572, 0.0467, 0.811], ["Al", 0.7583, 0.6869, 0.8395], ["Al", 0.1739, 0.0168, 0.67], ["Al", 0.8002, 0.8087, 0.7337], ["O", 0.7218, 0.4754, 0.6939], ["Al", 0.4985, 0.8265, 0.6719], ["Al", 0.0358, 0.8814, 0.9387], ["Al", 0.9549, 0.6917, 0.8874], ["O", 0.313, 0.7147, 0.9624], ["O", 0.4121, 0.5267, 0.8715], ["Al", 0.7625, 0.1772, 0.8339], ["O", 0.6416, 0.3943, 0.7484], ["O", 0.3103, 0.5418, 0.7055], ["Al", 0.9224, 0.3429, 0.7273], ["O", 0.6205, 0.7807, 0.6557], ["O", 0.8156, 0.6767, 0.7566], ["Al", 0.7983, 0.1462, 0.776], ["Al", 0.6002, 0.2139, 0.7372], ["Al", 0.6126, 0.8668, 0.8754], ["Ti", 0.6035, 0.4848, 0.7796], ["O", 0.893, 0.2964, 0.8605], ["O", 0.6473, 0.2947, 0.9594], ["O", 0.5934, 0.5434, 0.8261], ["Al", 0.3344, 0.1567, 0.7238], ["O", 0.4393, 0.7562, 0.8575], ["O", 0.2514, 0.546, 0.919], ["Al", 0.3439, 0.634, 0.8861], ["O", 0.7663, 0.61, 0.9638], ["O", 0.7449, 0.03, 0.6986], ["Al", 0.013, 0.441, 0.8838], ["O", 0.1699, 0.5502, 0.8644], ["O", 0.2814, 0.7834, 0.8164], ["O", 0.8364, 0.6153, 0.8599], ["Al", 0.3312, 0.6855, 0.7248], ["Al", 0.6642, 0.6573, 0.6721], ["O", 0.5547, 0.7544, 0.8048], ["O", 0.3257, 0.5452, 0.8154], ["Al", 0.6051, 0.3729, 0.831], ["Al", 0.7054, 0.1549, 0.6767], ["O", 0.4274, 0.1275, 0.912], ["Al", 0.2645, 0.9372, 0.8944], ["O", 0.2294, 0.1801, 0.7543], ["O", 0.5205, 0.9983, 0.9551], ["O", 0.6287, 0.2238, 0.8391], ["O", 0.4961, 0.1834, 0.7041], ["O", 0.8702, 0.165, 0.9622], ["Al", 0.4317, 0.8333, 0.9362], ["O", 0.9003, 0.4626, 0.7512], ["O", 0.5127, 0.3238, 0.8664], ["O", 0.0476, 0.4268, 0.7026], ["O", 0.3685, 0.3136, 0.7028], ["O", 0.6444, 0.2753, 0.6556], ["Al", 0.96, 0.8037, 0.7821], ["Al", 0.9226, 0.0781, 0.6837], ["Al", 0.1718, 0.7235, 0.7836], ["O", 0.3123, 0.6869, 0.7632], ["Al", 0.4737, 0.4286, 0.8884], ["O", 0.087, 0.2038, 0.7038], ["O", 0.331, 0.1665, 0.6563], ["O", 0.1485, 0.8605, 0.6562], ["O", 0.4772, 0.5419, 0.9591], ["O", 0.8945, 0.7651, 0.9162], ["O", 0.7096, 0.8779, 0.7555], ["O", 0.8197, 0.6758, 0.6541], ["O", 0.4802, 0.3161, 0.7989], ["Al", 0.8929, 0.4545, 0.7911], ["O", 0.6642, 0.1847, 0.9014], ["O", 0.6736, 0.7635, 0.8581], ["Al", 0.7253, 0.8715, 0.796], ["O", 0.6192, 0.5402, 0.9096], ["O", 0.4904, 0.8308, 0.7117], ["O", 0.8267, 0.7965, 0.8079], ["O", 0.0141, 0.5838, 0.905], ["O", 0.976, 0.9571, 0.766], ["Al", 0.2405, 0.3671, 0.6936], ["Ti", 0.5325, 0.3307, 0.6792], ["Al", 0.5297, 0.1689, 0.8735], ["O", 0.698, 0.8366, 0.959], ["Al", 0.8906, 0.5905, 0.6749], ["O", 0.6462, 0.0866, 0.7534], ["O", 0.1156, 0.8282, 0.8704], ["O", 0.3049, 0.157, 0.9635], ["Al", 0.1263, 0.8036, 0.7175], ["O", 0.0192, 0.0269, 0.6579], ["O", 0.2104, 0.7137, 0.7057], ["Al", 0.5757, 0.1614, 0.9351], ["O", 0.0731, 0.5506, 0.8007], ["O", 0.1989, 0.9911, 0.7081], ["O", 0.7553, 0.478, 0.8042], ["O", 0.1936, 0.4024, 0.6581], ["O", 0.3319, 0.6976, 0.6569], ["O", 0.4927, 0.5454, 0.7657], ["Al", 0.8044, 0.5392, 0.7314], ["O", 0.166, 0.0016, 0.9147], ["Al", 0.4161, 0.6318, 0.7835], ["Al", 0.4947, 0.6401, 0.839], ["Ti", 0.6959, 0.6667, 0.9367], ["O", 0.9242, 0.962, 0.714], ["O", 0.8581, 0.1723, 0.6571], ["O", 0.8022, 0.0154, 0.9089], ["Ti", 0.0409, 0.1075, 0.7417], ["O", 0.9779, 0.9805, 0.9591], ["O", 0.9511, 0.6773, 0.7084], ["O", 0.0298, 0.4941, 0.9602], ["O", 0.4256, 0.1301, 0.7544], ["O", 0.1649, 0.3423, 0.9605], ["Al", 0.168, 0.5595, 0.6792], ["O", 0.0105, 0.5505, 0.657], ["O", 0.6842, 0.6995, 0.7081], ["Ti", 0.2167, 0.8972, 0.833], ["O", 0.83, 0.281, 0.7998], ["O", 0.9677, 0.3074, 0.9108], ["O", 0.3714, 0.0085, 0.8629], ["Al", 0.8103, 0.1623, 0.8909], ["O", 0.752, 0.2594, 0.7111], ["O", 0.3371, 0.332, 0.9149], ["O", 0.6978, 0.0399, 0.8615], ["O", 0.1015, 0.7838, 0.9581], ["O", 0.7759, 0.0422, 0.8063], ["O", 0.0589, 0.7788, 0.8089], ["Al", 0.1476, 0.6524, 0.9372], ["Al", 0.2125, 0.6004, 0.8281], ["Al", 0.6445, 0.9538, 0.7301], ["O", 0.5354, 0.4894, 0.6569], ["Al", 0.3023, 0.1661, 0.9272], ["Al", 0.3405, 0.1643, 0.783], ["O", 0.5526, 0.9981, 0.658]]}, "definitions": "The barrier for holes is the channel's valence edge less the insulator's, and that for electrons is the insulator's conduction edge less the channel's. By our own rule, the glass's valence edge passes over one filled level for every 20 anions, which in oxides usually puts it 0.2 to 0.7 eV under the highest, and with nitrogen can put it further. Its conduction edge passes over up to as many empty levels that are spread over fewer than ten atoms.", "run_times": ["r²SCAN and HSE06 on the channel's crystal (4 atoms): 11 s on 16 vCPUs (Intel Xeon).", "melt, quench and vibrations of the glass with PET-MAD, 6 runs (125 atoms): 1,057 to 2,979 s each on 4 vCPUs (AMD EPYC, Intel Xeon).", "r²SCAN relaxation of the glass in the DFT code, 6 runs (125 atoms): 115 to 722 s each on 16 vCPUs (AMD EPYC, Intel Xeon).", "levels of the glass in the DFT code, once with HSE06 and twice with dielectric-dependent PBE0, 6 runs (125 atoms): 191 to 329 s each on 16 vCPUs (AMD EPYC).", "melt and quench of the insulator on the channel with PET-MAD, 10 runs (302 atoms): 1,320 to 2,757 s each on 16 vCPUs (AMD EPYC).", "r²SCAN relaxation of the stack in the DFT code, 10 runs (392 atoms): 227 to 658 s each on 16 vCPUs (AMD EPYC, Intel Xeon)."]}